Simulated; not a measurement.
{"formula": "Ra2PuSnO6", "space_group": "Fm-3m", "property": "magnetic ground state among collinear orders", "method": {"name": "r²SCAN", "program": "dft", "known_error": "On compounds of Ce, Yb and the actinides in our tests, it told rightly whether a magnet has a net moment or is an antiferromagnet in 29 of 41, and gave moments to 30 of 43 that have no magnetic order."}, "notes": ["The moments are spins alone, and a site's is that within a sphere whose radius is about 0.4 of its atom's shortest bond.", "The values with spin–orbit coupling rest on a further run, with no atom moved and the spins started along c. All the others leave it out. A small change in an actinide's spin doesn't show that the coupling matters little.", "Nearly all the compounds of Ra from which the hull is built are copies of like elements' compounds, so a missing competing phase is likelier than usual.", "A partly filled 5f shell has several states in r²SCAN, and a calculation can end in one that is up to 0.1 eV per atom above the lowest, with another gap and another ranking of the magnetic orders.", "The moments on plutonium are the spins alone, without the orbital moment, which opposes the spin and is usually as large or larger. The real moments on plutonium, and their order, may be quite different, or they may vanish.", "r²SCAN puts the filled 5f levels of plutonium too high and the empty ones too low, so the real gap may be much wider than r²SCAN's, as it was by 1.5 to 2 eV in our tests of three dioxides."], "caution": "Some of these results are doubtful; see the notes after them.", "structure": {"cell": {"a": 8.607}, "sites": [["Ra", "8c", 0.25, 0.25, 0.25], ["Pu", "4a", 0, 0, 0], ["Sn", "4b", 0.5, 0.5, 0.5], ["O", "24e", 0.2578, 0, 0]], "relaxed_in": "r²SCAN", "starting_structure": "a guess, made by putting other elements into another crystal's structure, with its cell estimated from like compounds, by learned potentials and a fit to DFT's volumes"}, "values": {"magnetic_order": "antiferromagnetic", "kind_of_order_is_decided_in_this_method": true, "net_moment_μB_per_formula_unit": 0.0, "site_moments_μB": {"Pu": [3.61, -3.61]}, "with_spin_orbit": {"sizes_of_spin_moments_μB": {"Pu": 3.36}}, "without_it_on_the_same_k_points": {"sizes_of_spin_moments_μB": {"Pu": 3.61}}, "list_of_orders": [{"order": "the ground state's order (spins opposed in half of the Pu–Pu pairs at 6.08 Å)", "energy_meV_per_magnetic_atom": -11.7}, {"order": "spins opposed in 2/3 of the Pu–Pu pairs at 6.08 Å", "energy_meV_per_magnetic_atom": -3.8}, {"order": "parallel spins", "energy_meV_per_magnetic_atom": 0}]}, "ground_state": {"method": "r²SCAN", "program": "dft", "energy_above_hull_meV_per_atom": 0}, "notes_on_the_results": {"notes": ["By their coarse meshes of k-points, the list's energies can be several meV off.", "Spins are opposed in half of the Pu–Pu pairs at 6.09 Å and in all at 8.61 Å. The spins form alternating (111) layers, 5.0 Å apart. With its spins parallel, the net moment is 4.00 μB per formula unit, which counts the spin outside the spheres too.", "This is the lowest state found from three collinear starts. The list's distances and energies, per Pu, are from rougher runs with fewer k-points, on the structure relaxed from parallel spins. With the two compared states relaxed and with the full k-points, this state lies 12.2 meV per Pu below parallel spins."]}}